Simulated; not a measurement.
{"formula": "BaNb8O14", "space_group": "Pbam", "property": "vacancy", "of": {"defect": "Nb vacancy", "site": ["Nb", "8i", 0.1238, 0.5763, 0.2311], "charge": 0}, "method": {"name": "r²SCAN supercell, relaxed in a fixed cell", "program": "dft", "known_error": "In 25 pure metals the vacancy's energy was 0.3 eV from the measured one on average and up to 1.1 eV off, and five vacancies other than O's in compounds with a gap were 0.2 to 1.1 eV too low; no alloy or metallic compound was checked, and of magnetic compounds only two oxides, whose O vacancies were 0.3 and 0.9 eV too high."}, "notes": ["It is in a supercell of 92 atoms that repeats every 11.1 Å.", "In the compound the chemical potential of Nb is at most its element's, and wherever it is lower, the vacancy costs less by as much.", "This functional tends to spread electrons that may really be localised, with a distortion and a deep level, and no starting structure was made to localise a single one.", "Only the neutral defect was calculated, though in a crystal with a gap a charged one may cost less.", "An element's sites are numbered in the order in which the structure lists them."], "caution": "Some of these results are doubtful; see the notes after them.", "structure": {"cell": {"a": 9.379, "b": 10.283, "c": 5.956}, "sites": [["Ba", "2a", 0, 0, 0], ["Nb", "4g", 0.119, 0.3351, 0], ["Nb", "4h", 0.1185, 0.8368, 0.5], ["Nb", "8i", 0.1238, 0.5763, 0.2311], ["O", "2b", 0, 0, 0.5], ["O", "2d", 0, 0.5, 0.5], ["O", "4g", 0.2431, 0.1554, 0], ["O", "4h", 0.2305, 0.6789, 0.5], ["O", "8i", 0.0063, 0.7534, 0.2477], ["O", "8i", 0.2435, 0.9127, 0.2508]], "relaxed_in": "r²SCAN", "starting_structure": "a calculated one from the Materials Project"}, "values": {"formation_energy_with_its_atom_put_in_its_element_eV": 3.77, "the_same_with_no_atom_moved_eV": 6.45, "element_as": "bcc Nb (space group Im-3m)", "change_of_net_moment_muB": null}, "ground_state": {"method": "r²SCAN", "program": "dft", "energy_above_hull_meV_per_atom": 0, "magnetic_order": "none"}, "notes_on_the_results": {"notes": ["Of the sites that DFT relaxed, the cheapest is Nb3.", "Relaxing moves the nearest atoms: 5 O by 0.06 Å outwards on average.", "It has no moment in this cell, where both spins share an odd number of electrons equally, though a lone vacancy would have at least one unpaired. The crystal's gap in r²SCAN is 0.33 eV, and the vacancy leaves 1.0 electrons in the conduction band or near it. Electrons or holes crowd the band of so small a cell, and an estimate of that, 0.07 eV, has been taken off the energy. Even so, the vacancy's energy can lie 0.5 eV from a lone one's.", "A learned potential (PET-OMat) gave DFT its first guesses, and found no other low minimum by pushing the atoms around this vacancy. 12 further starting structures for DFT, on two of the sites, had a new bond or two between the vacancy's anions. Those gave no clearly lower form. Also relaxed: Nb1, 0.63 eV higher (its largest move is Ba's 0.27 Å). A further site was relaxed only with that potential, which puts Nb2 higher, though it can misrank them.", "The remaining notes are on the crystal's structure and ground state.", "In r²SCAN, a gap as narrow as this crystal's is often half the real one, or less."]}, "run_times": {"this_property": ["The learned potential PET-OMat, relaxations of a supercell with a vacancy (91 atoms, 3 defect positions): 2.2 min on 16 vCPUs (AMD EPYC).", "r²SCAN relaxation in a fixed cell, 22 runs (2×2×2 k-mesh): from 60 s (91 atoms, 9 steps) to 4.0 min (91 atoms, 15 steps) on 16 vCPUs (AMD EPYC), summing to 43 min.", "r²SCAN single point, 31 runs (91 atoms): from 56 s to 3.0 min (both of those: 2×2×2 k-mesh, spin-polarised) on 16 vCPUs (AMD EPYC), summing to 49 min.", "r²SCAN single point (46 atoms, 16 k-points): 33 s on 4 vCPUs (AMD EPYC).", "Together these used 25 vCPU-hours.", "Its runs, timed or not, include those on the perfect crystal, but not any shared ones behind its element's energy."]}}